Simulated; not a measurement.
{"formula": "ZnIBr2", "space_group": "P1", "property": "orbital make-up of the electronic states", "method": {"name": "r²SCAN+rVV10, with Löwdin's projections of the states", "program": "our DFT code", "known_error": "In our tests on 61 crystals, our DFT code and VASP agreed within 0.05 eV on a centre and 1 point on a share nine times in ten, but another choice of orbitals often changes a share by 10 to 60% of itself, and typically moves a centre by 0.1 eV, or by 0.3 for an early metal's d and 0.7 for a metal's p."}, "notes": ["Our DFT code projects the states on free atoms' orbitals, made orthogonal by Löwdin's method, and our own script averages over energy, so counts and shares are approximate.", "A shell's centre is the mean energy of the middle 80% of its filled states, over all its element's atoms, and its marks are the means around their 10% and 90% points. Its count includes its share of the bonds, so a formally empty shell has one too.", "In our tests against measurement (in arXiv:1505.05245 and arXiv:2007.11150), r²SCAN put the d states of Zn and Cd 1.6 to 3.2 eV too high.", "Energies are from the valence-band top, and states are counted down to −17 eV. A shell may have gaps between its marks, so its centre is a mean and needn't be a level. Weight in a distant band can pull a mark far out, and the centre too.", "The shares of the highest filled and the lowest empty state are means over any states that are degenerate with them. Those within 0.3 eV can differ, since a flatter band nearby can outweigh that state.", "The rest of the states lies in shells that aren't named, such as most elements' outer s, or in no orbital, as between the atoms. Most metals' empty p shells aren't projected on, so their neighbours' counts and shares take in part of that weight.", "These states are calculated without spin–orbit coupling, which would split Br 4p and I 5p.", "The remaining notes are on the crystal's structure and ground state.", "The gap of a halide in r²SCAN+rVV10 is typically 25 to 35% too narrow, by our tests.", "With spin–orbit coupling a gap in r²SCAN+rVV10 is usually too narrow, so it needn't be nearer the real one than the gap without."], "structure": {"cell": {"a": 5.946, "b": 6.401, "c": 8.606, "alpha": 92.93, "beta": 69.58, "gamma": 62.53}, "sites": [["Zn", "1a", 0, 0, 0], ["Zn", "1a", 0.1963, 0.4317, 0.1709], ["I", "1a", 0.205, 0.6265, 0.4422], ["I", "1a", 0.3197, 0.2284, 0.5952], ["Br", "1a", 0.0454, 0.1455, 0.2479], ["Br", "1a", 0.4361, 0.8344, 0.7556], ["Br", "1a", 0.6357, 0.2888, 0.9289], ["Br", "1a", 0.8464, 0.7179, 0.0887]], "relaxed_in": "r²SCAN+rVV10", "starting_structure": "a calculated one from the Alexandria database"}, "values": {"filled_shells": {"Zn 3d": {"electrons_per_atom": 10.0, "centre_eV": -6.16, "lower_mark_eV": -6.4, "upper_mark_eV": -5.5}, "I 5p": {"electrons_per_atom": 5.0, "centre_eV": -1.61, "lower_mark_eV": -4.2, "upper_mark_eV": -0.2}, "Br 4p": {"electrons_per_atom": 5.6, "centre_eV": -2.19, "lower_mark_eV": -4.7, "upper_mark_eV": -0.9}}, "shares_within_0.3_eV_of_the_valence_band_top_percent": {"I 5p": 85, "Br 4p": 14, "the rest": 1}, "shares_within_0.3_eV_of_the_conduction_band_bottom_percent": {"I 5p": 76, "Br 4p": 17, "the rest": 7}, "shares_of_the_highest_filled_state_percent": {"I 5p": 84, "Br 4p": 15, "Zn 3d": 1}, "shares_of_the_lowest_empty_state_percent": {"I 5p": 76, "Br 4p": 17, "the rest": 7}}, "ground_state": {"method": "r²SCAN+rVV10", "program": "our DFT code", "energy_above_hull_meV_per_atom": 34, "magnetic_order": "none"}, "run_times": {"this_property": ["Our DFT code, r²SCAN+rVV10 single point with density of states (8 atoms, 100 k-points, 770-point k-mesh for the density of states): 91 s on 16 vCPUs (Intel Xeon)."]}}